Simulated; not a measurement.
{"formula": "Zr3Ir2CuZn2Al", "space_group": "Amm2", "property": "relaxed structure and formation energy", "method": {"name": "r²SCAN", "program": "dft", "known_error": "On alloys and other crystals with few anions or none in our tests, it missed measured formation enthalpies by 0.05 eV per atom and volumes by 1.5% on average. Its competing phases and elements may have used any of our builds. Put on one zero, their energies agreed within 0.13 meV per atom in nine of ten, but about one magnetic run in fifty ended in another state."}, "notes": ["A learned potential took the relaxation's first steps, and DFT finished it. No distortion of lower symmetry was looked for, except any that an order of spins or orbitals brings, so the crystal may be unstable against one.", "The values with spin–orbit coupling rest on a further run, with no atom moved. All the others leave it out.", "The hull is built from a list of measured and predicted phases of these elements, in the same method. Most of those were relaxed by a learned potential and then loosely by DFT, which in a few left the potential's cell as it was.", "In our tests the cohesive energies of 22 transition metals missed by 0.4 eV per atom on average, and a compound carries its elements' errors in proportion.", "The states at the Fermi level are averaged over about 0.1 eV.", "A label such as Zr1 counts that element's sites, in the structure's order.", "Our list of phases has no other structure of this formula, so none was compared."], "structure": {"cell": {"a": 3.371, "b": 12.495, "c": 7.178}, "sites": [["Zr", "2a", 0, 0, 0], ["Zr", "4d", 0, 0.2055, 0.4], ["Ir", "4e", 0.5, 0.1635, 0.1047], ["Cu", "2a", 0, 0, 0.5996], ["Zn", "4e", 0.5, 0.1286, 0.7267], ["Al", "2b", 0.5, 0, 0.3477]], "relaxed_in": "r²SCAN", "before_relaxation": {"source": "a calculated one from the Open Quantum Materials Database", "space_group": "Amm2", "cell": {"a": 3.441, "b": 12.483, "c": 7.171}, "sites": [["Zr", "2a", 0, 0, 0], ["Zr", "4d", 0, 0.2061, 0.3965], ["Ir", "4e", 0.5, 0.1636, 0.1025], ["Cu", "2a", 0, 0, 0.5953], ["Zn", "4e", 0.5, 0.1278, 0.7241], ["Al", "2b", 0.5, 0, 0.3455]]}}, "values": {"formation_energy_eV_per_atom": -0.698, "energy_above_hull_meV_per_atom": 17, "cohesive_energy_eV_per_atom": 5.34, "band_gap_eV": 0.0, "states_at_fermi_level_per_eV_per_atom": 0.57, "unenhanced_sommerfeld_coefficient_mJ_per_K2_per_mol_of_atoms": 1.34, "density_g_per_cm3": 9.66, "volume_Å3_per_atom": 16.8, "magnetic_order": "none", "formation_energy_with_spin_orbit_eV_per_atom": -0.697, "band_gap_with_spin_orbit_eV": 0.0, "states_at_fermi_level_with_spin_orbit_per_eV_per_atom": 0.58, "dimensions_of_bonding": 3, "is_polar": true, "nearest_neighbours_Å": {"Cu–Al": 2.47, "Cu–Zn": 2.5, "Ir–Al": 2.69, "Zr–Ir": 2.75}, "neighbours": {"Zr1": "4 Ir at 2.75 Å, 1 Cu at 2.87 Å, 2 Al at 3.01 Å, 4 Zn at 3.04 Å and 2 Zr at 3.37 Å", "Zr2": "4 Ir (2 at 2.76 and 2 at 2.77 Å), 1 Cu at 2.94 Å, 4 Zn (2 at 2.95 and 2 at 3.04 Å), 2 Al at 3.09 Å and 2 Zr at 3.37 Å", "Ir": "1 Al at 2.69 Å, 2 Zn at 2.74 and 2.75 Å and 6 Zr (2 at 2.75, 2 at 2.76 and 2 at 2.77 Å)", "Cu": "2 Al at 2.47 Å, 4 Zn at 2.50 Å and 3 Zr (1 at 2.87 and 2 at 2.94 Å)", "Zn": "2 Cu at 2.50 Å, 2 Ir at 2.74 and 2.75 Å and 6 Zr (2 at 2.95 and 4 at 3.04 Å)", "Al": "2 Cu at 2.47 Å, 2 Ir at 2.69 Å and 6 Zr (2 at 3.01 and 4 at 3.09 Å)"}, "shortest_distances_of_other_pairs_Å": {"Zn–Al": 3.16, "Zn–Zn": 3.21, "Ir–Ir": 3.37, "Cu–Cu": 3.37, "Al–Al": 3.37}, "lowest_mixture_of_other_formulas": [{"formula": "ZrIrZn", "space_group": "Cmcm", "share_of_atoms": 0.393, "formation_energy_eV_per_atom": -0.81, "structure_is_from": "Alexandria"}, {"formula": "Zr6Ir5Al7", "space_group": "P6_3/mcm", "share_of_atoms": 0.286, "formation_energy_eV_per_atom": -1.01, "structure_is_by_analogy": true}, {"formula": "Zr3Cu2Zn4", "space_group": "P-6", "share_of_atoms": 0.206, "formation_energy_eV_per_atom": -0.321, "structure_is_from": "our own calculations"}, {"formula": "Zr14Cu51", "space_group": "P-6", "share_of_atoms": 0.068, "formation_energy_eV_per_atom": -0.176, "structure_is_from": "the Materials Project"}, {"formula": "Zr2IrCu", "space_group": "P2_1/m", "share_of_atoms": 0.048, "formation_energy_eV_per_atom": -0.639, "structure_is_from": "Alexandria"}], "energy_above_that_mixture_meV_per_atom": 17}, "notes_on_the_results": {"notes": ["The formation energy is relative to ω-Zr (lower in r²SCAN than its usual form), fcc Ir, fcc Cu, hcp Zn and fcc Al.", "No lower state came from starting with parallel or opposed spins."]}, "run_times": {"relaxation_and_ground_state": ["The learned potential PET-MAD, first guess at the structure, which DFT may not use (9 atoms): 18 s on 4 vCPUs (AMD EPYC).", "r²SCAN single point, 11 runs (9 atoms): from 14 s (210 k-points, light settings) to 33 s (600 k-points) on 4 vCPUs (AMD EPYC), summing to 4.0 min.", "r²SCAN single point, 4 runs (18 atoms, spin-polarised, light settings): from 16 s (128 k-points) to 22 s (112 k-points) on 16 vCPUs (AMD EPYC), summing to 76 s.", "r²SCAN relaxation, 2 runs (9 atoms): 10 s (275 k-points, 5 steps) and 32 s (600 k-points, 7 steps) on 16 vCPUs (AMD EPYC).", "r²SCAN single point with band energies (9 atoms, 288 k-points, bands at 256 k-points): 17 s on 16 vCPUs (AMD EPYC).", "r²SCAN single point with density of states (9 atoms, 144 k-points, 1,152-point k-mesh for the density of states): 14 s on 16 vCPUs (AMD EPYC).", "r²SCAN+SOC single point with density of states (9 atoms, 144 k-points, 1,152-point k-mesh for the density of states): 43 s on 16 vCPUs (AMD EPYC).", "Together these used 69 vCPU-minutes."]}}